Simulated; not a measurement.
{"formula": "Ca5Sn", "space_group": "Cmmm", "property": "electric field gradients and quadrupole couplings", "method": {"name": "r²SCAN", "program": "dft", "known_error": "In our tests on 74 crystals, 83 quadrupole couplings of various elements lay typically 10% from the measured ones, and within 25% four times in five, though small ones can be far off."}, "notes": ["The gradients are for atoms at rest. Vzz is the tensor's principal value of largest size. A coupling is the size of eQVzz/h, for the isotope's tabulated quadrupole moment Q (Stone, IAEA, INDC(NDS)-0833, 2021). A site's number counts its element's sites in the structure's order.", "Spin–orbit coupling is left out, which can move the gradients at and beside Sn. In our tests it moved some heavy elements' by next to nothing, and Bi's in Bi₂Se₃ by over half."], "caution": "Some of these results are doubtful; see the notes after them.", "structure": {"cell": {"a": 5.009, "b": 15.888, "c": 5.262}, "sites": [["Ca", "2a", 0, 0, 0], ["Ca", "4i", 0, 0.3389, 0], ["Ca", "4j", 0, 0.1482, 0.5], ["Sn", "2c", 0.5, 0, 0.5]], "relaxed_in": "r²SCAN", "starting_structure": "a calculated one from the Alexandria database"}, "values": {"sites": {"Ca1": {"Vzz_1e21_V_per_m2": 0.27, "asymmetry": 0.98, "isotope": "43Ca", "quadrupole_coupling_size_MHz": 0.266, "highest_NQR_line_MHz": 0.051}, "Ca2": {"Vzz_1e21_V_per_m2": -0.59, "asymmetry": 0.94, "Vzz_axis": "along a", "isotope": "43Ca", "quadrupole_coupling_size_MHz": 0.577, "highest_NQR_line_MHz": 0.112}, "Ca3": {"Vzz_1e21_V_per_m2": -0.76, "asymmetry": 0.14, "Vzz_axis": "along b", "isotope": "43Ca", "quadrupole_coupling_size_MHz": 0.752, "highest_NQR_line_MHz": 0.161}, "Sn": {"Vzz_1e21_V_per_m2": -5.45, "asymmetry": 0.08}}}, "ground_state": {"method": "r²SCAN", "program": "dft", "energy_above_hull_meV_per_atom": 87, "magnetic_order": "none"}, "notes_on_the_results": {"notes": ["At Sn, a coarser mesh of k-points may change the gradient by up to a quarter, or by 0.04 × 10²¹ V/m² where it is small.", "Where the asymmetry is near 1, Vzz's sign and axis say little."]}, "run_times": {"this_property": ["r²SCAN single point with electric field gradients, 2 runs (6 atoms): 5 s (900 k-points) and 14 s (1,920 k-points) on 16 vCPUs."]}}